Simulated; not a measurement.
{"material": "amorphous SiO₂/largely crystalline HfO₂ with an oxide layer of 75% Ce and 25% V", "family": "dipole layers between amorphous silica and largely crystalline hafnia", "design": {"dopant": "V", "codopant": "Ce", "share": 75}, "added_cations_1e14_per_cm2": {"Ce": 5.44, "V": 1.81}, "method": "Learned potentials made this structure. NEP89 quenched the two films, and PET-MAD relaxed them, and then, with every mass set to 25 u, melted the middle of the stack at 5000 K, held it at 3200 K for 4.5 ps, cooled it to 1400 K in 9 ps and then to 100 K, and relaxed it. r²SCAN at 500 eV (PAW, Γ point, dipole correction) then relaxed it for up to 12 steps, towards 0.12 eV/Å. Atoms tagged 0 stayed where the potentials put them, and those tagged 2 moved as one body. The undoped stacks' and crystalline oxides' values were calculated beforehand in the DFT code, with the same PAW files. A threshold shift is the vacuum step of a blank, which is the same stack with a layer of HfO₂, less this stack's.", "check_against_measurements": "This method missed its check: for six elements, differences between mean shifts were 0.32 V off, where 0.25 was allowed and predicting no change gives 0.44. That supports a large change's direction, and not its size. The other quantities are unchecked. No measured shift was compared for Ce. No measured shift was compared for V.", "limits": "There is no silicon channel, gate metal or fixed charge, and the layer was put at the interface by hand. The potentials have no explicit long-range electrostatics. PET-MAD's energies favour large dipoles more than r²SCAN's do, so it probably exaggerates differences between layers. The slab's free faces can set its gap. The melt's height is fixed by an assumed volume for each oxide, which the added thickness mostly repeats.", "note": "This is one small glass. Its step scatters from glass to glass by 0.6 to 1.2 V, depending on the layer, so only the mean of many is a prediction. A state's shares are as the DFT code divides it among the atoms, and another division would give other shares.", "zero_of_the_shifts": "The blank only adds HfO₂ to HfO₂, which should shift nothing, yet its vacuum step lies 0.26 ± 0.05 V from that of the stack with no layer, for an unknown cause. So the zero of these shifts is unsure by about that much, and those from the blank were mostly more negative than the measured ones.", "threshold_shift_of_all_cells_V": {"mean": -0.461, "standard_error": 0.061, "cells": 122, "mean_from_the_stack_with_no_layer": -0.198}, "r2SCAN": {"vacuum_step_hafnia_less_silica_eV": -0.601, "slab_gap_eV": 1.671, "highest_filled_state_shares": {"Si": 0.0, "O": 0.88, "Hf": 0.03, "Ce": 0.09, "V": 0.0}, "lowest_empty_state_shares": {"Si": 0.0, "O": 0.05, "Hf": 0.0, "Ce": 0.94, "V": 0.0}, "threshold_shift_V": -0.803, "largest_force_left_eV_per_angstrom": 0.192, "dopants": {"Ce": {"effective_coordination_number": 4.89, "oxygen_bond_angstrom": 2.218, "share_of_its_oxygens_on_Si": 0.11, "share_of_its_oxygens_on_Hf": 0.74}, "V": {"effective_coordination_number": 4.06, "oxygen_bond_angstrom": 1.73, "share_of_its_oxygens_on_Si": 0.11, "share_of_its_oxygens_on_Hf": 0.67}}, "Si_O_Si_bridges": 46, "oxygens_on_one_Si": 4, "O_O_bonds": 0}, "structure_from_the_learned_potentials": {"cell_angstrom": [10.5, 10.5, 29.0], "elements": "Si O Si O O Si Si O Si O O O O Si O Si O O O O Si O Si O O Si Si Si O O O O Si O O Si O O O Si O O O Si O Si O O O O O O O Si Si O O O O O O O Si Si Si O Si O O Si O O O Hf O O O Hf Hf O Hf O O O O O O O O O O Hf O O O Hf O O O Hf O O O O O Hf O O O Hf O Hf O Hf Hf O Hf O O O O O Hf Hf O Hf Hf O O O Hf O Hf Hf O O Hf O O O Hf O Hf Hf O O O Ce O Ce O O O V O O Ce Ce O O O V Ce O Ce O O O O", "tags": "0000110001101111111110100001111010101101010011010100110011100000000011001221112122121221222111111121221122212212212212111222111122122112212221111111111111111111111111111", "positions_angstrom": [[4.75, 7.036, 8.362], [2.42, 5.132, 5.616], [0.911, 1.338, 5.881], [9.968, 1.146, 5.112], [8.244, 8.009, 16.52], [7.405, 5.71, 9.018], [4.015, 5.354, 5.993], [6.361, 6.863, 8.572], [9.177, 10.267, 5.545], [10.39, 8.182, 9.707], [4.144, 2.12, 11.272], [8.077, 5.046, 7.714], [2.362, 3.656, 12.333], [4.297, 0.612, 11.94], [6.717, 4.668, 10.063], [0.003, 8.402, 11.318], [3.209, 4.325, 9.934], [9.046, 7.994, 12.0], [4.496, 0.27, 8.919], [2.171, 8.967, 8.918], [1.804, 4.685, 9.173], [4.184, 5.686, 7.602], [3.622, 9.448, 9.549], [8.884, 2.545, 7.826], [4.571, 6.675, 5.205], [6.017, 2.934, 5.968], [1.333, 4.062, 6.209], [7.135, 0.113, 10.846], [2.47, 5.962, 14.123], [0.116, 4.04, 15.86], [3.426, 10.019, 11.077], [9.097, 10.41, 7.185], [0.749, 3.625, 11.838], [2.568, 8.235, 5.224], [4.887, 4.619, 11.942], [8.727, 3.839, 6.853], [0.273, 9.961, 11.672], [6.952, 1.102, 9.544], [7.56, 3.459, 5.764], [7.792, 7.598, 11.003], [10.188, 4.301, 6.216], [8.426, 0.616, 11.706], [1.618, 2.688, 5.375], [0.97, 7.788, 8.577], [1.498, 6.258, 8.803], [9.964, 0.785, 11.204], [4.386, 8.223, 7.301], [2.634, 8.719, 14.031], [6.209, 0.022, 7.22], [9.855, 0.779, 9.597], [0.701, 8.116, 7.042], [10.209, 9.089, 5.024], [0.689, 4.24, 10.312], [3.709, 3.671, 11.356], [6.171, 10.5, 5.59], [0.667, 1.459, 7.48], [8.442, 6.597, 9.887], [8.707, 2.37, 15.171], [4.318, 7.909, 9.686], [5.818, 1.536, 5.129], [7.659, 10.104, 5.014], [1.819, 3.884, 7.731], [4.148, 8.184, 5.679], [5.887, 1.155, 8.33], [1.2, 8.951, 5.738], [4.926, 4.071, 5.576], [9.696, 1.158, 8.07], [5.078, 9.391, 5.089], [0.206, 2.097, 11.731], [6.455, 5.048, 11.664], [1.77, 10.483, 5.75], [5.759, 2.565, 7.539], [1.578, 5.898, 18.358], [4.329, 2.572, 23.561], [0.329, 9.575, 21.973], [6.054, 5.102, 15.083], [3.372, 8.007, 16.454], [7.602, 8.015, 18.433], [6.995, 7.822, 22.458], [0.953, 8.386, 17.709], [4.332, 6.07, 23.56], [3.186, 0.822, 23.983], [9.375, 1.081, 20.281], [5.628, 7.82, 23.931], [4.101, 2.582, 18.156], [0.331, 6.074, 21.973], [5.579, 9.574, 21.974], [6.652, 6.711, 11.755], [0.376, 4.322, 23.928], [8.105, 2.572, 22.17], [8.107, 6.072, 22.168], [10.316, 1.976, 16.295], [1.478, 4.286, 20.352], [7.3, 9.041, 10.427], [8.499, 10.068, 18.442], [5.422, 6.012, 19.847], [6.83, 0.016, 15.223], [1.5, 0.997, 20.222], [8.435, 4.322, 23.981], [0.268, 6.09, 19.872], [5.576, 2.573, 21.974], [3.187, 7.823, 23.982], [9.29, 2.382, 18.201], [1.444, 7.763, 20.305], [0.326, 2.571, 21.97], [9.581, 2.571, 23.557], [3.185, 4.322, 23.986], [4.211, 4.337, 19.943], [5.627, 4.321, 23.93], [9.584, 9.571, 23.561], [4.274, 0.872, 19.988], [9.58, 6.071, 23.558], [0.379, 0.823, 23.93], [7.927, 4.216, 18.464], [1.744, 4.322, 22.457], [2.857, 9.573, 22.171], [2.798, 1.023, 18.418], [5.58, 6.071, 21.973], [6.885, 2.434, 18.47], [7.478, 4.348, 12.659], [9.509, 4.479, 19.658], [8.438, 0.824, 23.985], [4.331, 9.572, 23.56], [6.994, 0.822, 22.459], [3.04, 9.532, 18.951], [4.966, 9.415, 19.915], [1.678, 3.922, 14.743], [8.265, 4.783, 16.659], [2.854, 2.573, 22.172], [2.858, 6.071, 22.171], [2.937, 4.305, 18.246], [5.627, 0.824, 23.932], [1.744, 0.821, 22.456], [2.813, 7.575, 18.357], [9.92, 10.464, 15.498], [8.106, 9.572, 22.177], [1.746, 7.822, 22.456], [6.652, 7.874, 20.35], [8.437, 7.819, 23.984], [0.378, 7.823, 23.929], [6.993, 4.322, 22.456], [0.798, 0.443, 17.698], [5.333, 2.588, 19.826], [0.271, 2.695, 19.804], [5.875, 0.223, 11.802], [1.496, 2.792, 18.169], [1.161, 7.466, 11.936], [4.587, 6.199, 15.565], [5.906, 9.147, 18.203], [0.27, 9.531, 19.492], [0.315, 7.748, 14.609], [6.812, 0.795, 20.287], [4.026, 0.549, 13.512], [1.661, 7.413, 13.659], [3.03, 4.391, 16.185], [3.237, 0.283, 16.555], [4.718, 9.859, 15.236], [1.321, 9.559, 15.962], [4.236, 5.995, 17.994], [1.425, 1.983, 15.103], [5.789, 8.108, 14.829], [8.133, 1.069, 19.125], [8.454, 4.303, 14.662], [6.736, 4.287, 20.298], [8.153, 9.104, 14.862], [9.396, 7.554, 19.411], [0.129, 4.31, 13.154], [6.919, 6.086, 18.442], [4.106, 7.563, 20.024]]}, "structure_after_r2SCAN": {"cell_angstrom": [10.5, 10.5, 29.0], "elements": "Si O Si O O Si Si O Si O O O O Si O Si O O O O Si O Si O O Si Si Si O O O O Si O O Si O O O Si O O O Si O Si O O O O O O O Si Si O O O O O O O Si Si Si O Si O O Si O O O Hf O O O Hf Hf O Hf O O O O O O O O O O Hf O O O Hf O O O Hf O O O O O Hf O O O Hf O Hf O Hf Hf O Hf O O O O O Hf Hf O Hf Hf O O O Hf O Hf Hf O O Hf O O O Hf O Hf Hf O O O Ce O Ce O O O V O O Ce Ce O O O V Ce O Ce O O O O", "tags": "0000110001101111111110100001111010101101010011010100110011100000000011001221112122121221222111111121221122212212212212111222111122122112212221111111111111111111111111111", "positions_angstrom": [[4.75, 7.036, 8.362], [2.42, 5.132, 5.616], [0.911, 1.338, 5.881], [9.968, 1.146, 5.112], [8.506, 8.387, 16.137], [7.371, 5.687, 8.996], [4.015, 5.354, 5.993], [6.361, 6.863, 8.572], [9.177, 10.267, 5.545], [10.283, 8.236, 9.581], [4.067, 2.092, 11.234], [8.077, 5.046, 7.714], [2.294, 3.666, 12.245], [4.217, 0.611, 11.975], [6.573, 4.65, 9.947], [-0.078, 8.406, 11.19], [3.19, 4.334, 9.896], [9.0, 7.974, 11.943], [4.49, 0.254, 8.908], [2.153, 8.958, 8.935], [1.788, 4.688, 9.145], [4.184, 5.686, 7.602], [3.611, 9.445, 9.554], [8.884, 2.545, 7.826], [4.571, 6.675, 5.205], [6.017, 2.934, 5.968], [1.333, 4.062, 6.209], [7.05, 0.092, 10.869], [2.522, 6.139, 13.789], [0.243, 4.321, 15.568], [3.389, 10.023, 11.068], [9.097, 10.41, 7.185], [0.681, 3.642, 11.739], [2.568, 8.235, 5.224], [4.827, 4.576, 11.912], [8.727, 3.839, 6.853], [0.178, 9.949, 11.657], [6.925, 1.081, 9.564], [7.56, 3.459, 5.764], [7.71, 7.554, 10.992], [10.188, 4.301, 6.216], [8.365, 0.573, 11.723], [1.618, 2.688, 5.375], [0.97, 7.788, 8.577], [1.479, 6.261, 8.808], [9.893, 0.796, 11.198], [4.386, 8.223, 7.301], [2.782, 8.788, 13.547], [6.209, 0.022, 7.22], [9.806, 0.783, 9.6], [0.701, 8.116, 7.042], [10.209, 9.089, 5.024], [0.642, 4.169, 10.194], [3.658, 3.643, 11.301], [6.171, 10.5, 5.59], [0.667, 1.459, 7.48], [8.398, 6.538, 9.915], [8.756, 2.663, 14.916], [4.3, 7.898, 9.684], [5.818, 1.536, 5.129], [7.659, 10.104, 5.014], [1.819, 3.884, 7.731], [4.148, 8.184, 5.679], [5.887, 1.155, 8.33], [1.2, 8.951, 5.738], [4.926, 4.071, 5.576], [9.696, 1.158, 8.07], [5.078, 9.391, 5.089], [0.121, 2.112, 11.738], [6.379, 4.975, 11.561], [1.77, 10.483, 5.75], [5.759, 2.565, 7.539], [1.77, 6.489, 17.879], [4.525, 3.144, 23.091], [0.524, 10.148, 21.502], [6.153, 5.421, 14.553], [3.691, 8.596, 16.007], [7.835, 8.557, 17.979], [7.191, 8.394, 21.988], [1.287, 9.025, 17.129], [4.527, 6.643, 23.09], [3.382, 1.395, 23.512], [9.583, 1.599, 19.835], [5.824, 8.393, 23.46], [4.317, 3.169, 17.757], [0.527, 6.646, 21.502], [5.775, 10.147, 21.504], [6.589, 6.635, 11.733], [0.572, 4.894, 23.457], [8.301, 3.144, 21.699], [8.303, 6.644, 21.697], [10.417, 2.322, 15.936], [1.697, 4.868, 19.873], [7.198, 9.011, 10.465], [8.7, 10.638, 17.921], [5.617, 6.573, 19.382], [7.291, 0.296, 14.844], [1.698, 1.55, 19.779], [8.631, 4.894, 23.51], [0.472, 6.667, 19.403], [5.772, 3.145, 21.504], [3.383, 8.395, 23.512], [9.492, 2.916, 17.798], [1.655, 8.322, 19.813], [0.522, 3.143, 21.499], [9.776, 3.143, 23.087], [3.38, 4.895, 23.515], [4.422, 4.908, 19.554], [5.822, 4.893, 23.46], [9.779, 10.143, 23.09], [4.487, 1.436, 19.56], [9.776, 6.643, 23.087], [0.575, 1.395, 23.459], [8.134, 4.752, 18.033], [1.94, 4.894, 21.986], [3.053, 10.145, 21.7], [3.02, 1.604, 18.02], [5.775, 6.644, 21.503], [7.096, 2.964, 18.016], [7.473, 4.177, 12.372], [9.732, 5.048, 19.18], [8.633, 1.396, 23.514], [4.527, 10.145, 23.089], [7.19, 1.394, 21.989], [3.246, 10.092, 18.552], [5.175, 9.98, 19.46], [1.831, 4.232, 14.503], [8.378, 5.296, 16.214], [3.05, 3.145, 21.701], [3.054, 6.643, 21.7], [3.104, 4.866, 17.916], [5.823, 1.396, 23.461], [1.939, 1.394, 21.985], [3.026, 8.15, 17.873], [10.259, 10.835, 15.004], [8.302, 10.145, 21.706], [1.942, 8.394, 21.986], [6.853, 8.481, 19.867], [8.633, 8.392, 23.514], [0.574, 8.396, 23.458], [7.189, 4.894, 21.986], [1.019, 0.993, 17.256], [5.549, 3.152, 19.38], [0.463, 3.251, 19.371], [5.806, 0.243, 11.841], [1.722, 3.324, 17.8], [1.13, 7.472, 11.666], [4.748, 6.59, 15.101], [6.087, 9.72, 17.666], [0.536, 10.091, 18.945], [0.398, 8.128, 14.303], [7.004, 1.311, 19.819], [3.92, 0.601, 13.542], [1.69, 7.588, 13.365], [3.195, 4.794, 15.852], [3.558, 0.826, 16.232], [5.296, 10.205, 15.285], [1.838, 10.246, 15.305], [4.43, 6.517, 17.535], [1.605, 2.259, 14.791], [6.034, 8.395, 14.569], [8.335, 1.604, 18.686], [8.486, 4.575, 14.291], [6.945, 4.841, 19.831], [8.682, 9.407, 14.414], [9.634, 8.141, 18.908], [0.076, 4.506, 12.925], [7.137, 6.643, 18.016], [4.32, 8.123, 19.55]]}, "run_times": ["melt and quench of 2 cells with the learned potential PET-MAD, 64 runs (169 atoms): 2,076 to 7,426 s each on 4 vCPUs (AMD EPYC, Intel Xeon).", "r²SCAN relaxation, 126 runs (169 atoms): 527 to 4,284 s each on 16 vCPUs (AMD EPYC, Intel Xeon).", "HSE06 single point, 4 runs (169 atoms): 1,064 to 1,341 s each on 16 vCPUs (AMD EPYC, Intel Xeon).", "r²SCAN relaxation, with no result as it passed its time limit: 21,604 s on 16 vCPUs (Intel Xeon)."]}